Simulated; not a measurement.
{"formula": "Sr3SnSe4", "space_group": "Pmm2", "property": "large polarons", "method": {"name": "r²SCAN+rVV10, by Fröhlich's model and Feynman's solution of it, from the band masses, the Born charges and the vibrations at Γ, with the response to a field in r²SCAN", "program": "dft", "known_error": "In our tests on six simple semiconductors and halides, the electrons' coupling lay within 20% of the value that follows from measurements in five (listed by Devreese, arXiv:cond-mat/0004497) and was half of it in CuCl (whose measured phonon we took from memory), and holes, edges of d or f bands and compounds of Pb, Bi or Po weren't tested."}, "notes": ["Spin–orbit coupling is left out. Where an edge is made of the levels of Sn or Se, other than s levels, it can change that carrier's mass severalfold, and the other values change with the mass.", "Masses are in electron masses, at the polar phonons' energy from each band edge, and α is the Fröhlich coupling. The model leaves out short-range forces, which can trap a carrier whatever its α.", "Here k is in the reciprocal vectors of the cell that is given."], "caution": "Some of these results are doubtful; see the notes after them.", "structure": {"cell": {"a": 4.365, "b": 12.399, "c": 4.412}, "sites": [["Sr", "1a", 0, 0, 0], ["Sr", "2h", 0.5, 0.2528, 0.4968], ["Sn", "1b", 0, 0.5, 0.014], ["Se", "1c", 0.5, 0, 0.4998], ["Se", "1d", 0.5, 0.5, 0.4311], ["Se", "2g", 0, 0.2526, 0.9985]], "relaxed_in": "r²SCAN+rVV10", "starting_structure": "a calculated one from the Open Quantum Materials Database"}, "values": {"electron_frohlich_coupling": 1.73, "electron_polaron_binding_meV": 34, "electron_polaron_mass_m_e": 0.47, "hole_frohlich_coupling": 1.68, "hole_polaron_binding_meV": 33, "hole_polaron_mass_m_e": 0.46, "mean_longitudinal_polar_phonon_meV": 19}, "ground_state": {"method": "r²SCAN+rVV10", "program": "dft", "energy_above_hull_meV_per_atom": 20, "magnetic_order": "none"}, "notes_on_the_results": {"notes": ["ε∞ is 7.51 and ε₀ is 26.4, and 1/ε∞ − 1/ε₀, as a mean over directions, is 0.0941. The longitudinal polar modes that screen most lie between 11 and 24 meV.", "Electrons, at the zone-boundary point k = (0, 0, 0.5): the conductivity mass is 0.30, and α uses ⟨√m⟩² = 0.42. Summed over the polar modes, α is 1.73, and with a mean phonon of 19 meV the length √(ħ/2mω) is 21.6 Å. The polaron is bound by 34.3 meV, and its mass is 0.47. With the band's anisotropy, the coupling adds to the polaron's mass, to first order, as α = 2.39 would in a round band. By direction and band, the masses run from about 0.13 to 6.7 or more, so one mass stands for them only roughly.", "Holes, at the zone-boundary point k = (0, 0.5, 0.5): the conductivity mass is 0.30, and α uses ⟨√m⟩² = 0.40. Summed over the polar modes, α is 1.68, and with a mean phonon of 19 meV the length √(ħ/2mω) is 22.2 Å. The polaron is bound by 33.3 meV, and its mass is 0.46. With the band's anisotropy, the coupling adds to the polaron's mass, to first order, as α = 2.23 would in a round band. By direction and band, the masses run from about 0.15 to 6.9 or more, so one mass stands for them only roughly. Another valley at the zone-boundary point k = (0.5, 0.5, 0), 0.12 eV further from the gap, is left out. At the zone-boundary point k = (0, 0, 0.5) the valence bands are within 0.03 eV of this edge, which a parabola with that conductivity mass wouldn't be, so the holes' values are rough.", "Each band within 0.12 eV of an edge is calculated out to 0.4 Å⁻¹ from it, and interpolated smoothly between the calculated directions. The conductivity mass is from the carriers' mean squared speed in those bands, by Boltzmann's weights. Their kT is set to two fifths of the phonons' energy, so that a parabolic band's current would be carried at that energy.", "For the coupling and the range of masses, a band is taken as a parabola in each direction, which understates α and the polaron's mass where it flattens further out. Where it doesn't reach the phonons' energy, the parabola is fitted where it comes nearest to that, and is rough. In the coupling, a split-off band counts by its Boltzmann factor at 300 K, or is left out if it's over 0.04 eV away and flat in some direction. A polaron's mass is the conductivity mass times the factor that Feynman's whole solution gives for the ellipsoid that best fits its band.", "With so narrow a calculated gap, ε∞ and a light band's mass can be far off, and the polarons' values with them.", "The remaining notes are on the crystal's structure and ground state.", "At its size, the gap in r²SCAN+rVV10 is typically 20 to 40% too narrow, by our tests, and can be under half the real one."]}, "run_times": {"this_property": ["r²SCAN+rVV10 finite-difference Γ-point phonons with their ground state (8 atoms, 100 k-points): 75 s on 16 vCPUs (AMD EPYC).", "r²SCAN DFPT permittivity and Born charges with their ground state (8 atoms, 100 k-points, 243-point k-mesh for the density and further k-points of its own for the field's response): 90 s on 16 vCPUs (AMD EPYC).", "r²SCAN+rVV10 single point with band energies, 5 runs (8 atoms, 100 k-points): from 15 s (bands at 8 k-points) to 27 s (bands at 56 k-points) on 4 vCPUs (AMD EPYC), summing to 99 s.", "Together these used 51 vCPU-minutes."]}}